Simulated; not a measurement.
{"formula": "RhPd4Au", "space_group": "C2/m", "property": "Mössbauer parameters", "of": {"nucleus": "197Au"}, "method": {"name": "r²SCAN", "program": "dft", "known_error": "Those of linear gold(I) were 11 to 38% too small, and those of square-planar gold(III) up to 1.9 mm/s off, most of all where the measured one is near zero. These runs use the DFT code's usual PAW data, as the ground state did."}, "notes": ["The hyperfine field rests on the calculated magnetic order, leaves out its orbital and dipolar parts, which can be as large, and isn't given as a value. It has hardly been tested at this nucleus, and may be several times off.", "Spin–orbit coupling is left out, which can move the gradients at and beside Au. In our tests it moved some heavy elements' by next to nothing, and Bi's in Bi₂Se₃ by over half.", "The gradients are those of the magnetic state, whose order, uneven filling of the orbitals or slight distortion can give a site a gradient or an asymmetry that the structure's symmetry forbids.", "The remaining notes are on the crystal's structure and ground state.", "The magnetic orders were compared without spin–orbit coupling, which is strong on Rh, and can change which is lowest.", "r²SCAN can give a metal moments that are too large, or that the real one lacks, and can choose the wrong order."], "structure": {"cell": {"a": 9.649, "b": 5.565, "c": 6.81, "beta": 90.16}, "sites": [["Rh", "4i", 0.0806, 0, 0.6628], ["Pd", "4g", 0, 0.2442, 0], ["Pd", "4i", 0.2484, 0, 0.9937], ["Pd", "8j", 0.167, 0.248, 0.3336], ["Au", "4i", 0.416, 0, 0.329]], "relaxed_in": "r²SCAN", "starting_structure": "a calculated one from the Alexandria database"}, "values": {"sites": {"Au": {"isomer_shift_mm_per_s": null, "quadrupole_splitting_mm_per_s": -0.13, "Vzz_1e21_V_per_m2": -1.25, "asymmetry": 0.07, "Vzz_axis": "at 34° to its shortest bond (to Pd)", "contact_hyperfine_field_T": null}}}, "ground_state": {"method": "r²SCAN", "program": "dft", "energy_above_hull_meV_per_atom": 68, "magnetic_order": "ferromagnetic"}, "notes_on_the_results": {"notes": ["The parameters are for atoms at rest. Velocities are for the γ ray of 77.3 keV. The splitting has the sign of eQVzz, for the ground level's tabulated quadrupole moment Q of +547 mb (Stone, IAEA, INDC(NDS)-0833, 2021).", "At Au the isomer shift comes out as +1.22 mm/s.", "At Au, a coarser mesh of k-points changes the quadrupole splitting by 0.01 mm/s.", "At Au the calculation gives a contact hyperfine field of −29.6 T, counted as positive along the crystal's net spin moment.", "By Löwdin's projections in the DFT code, Au's d orbitals hold 9.68 electrons, and dxy + dx²−y² − (dxz + dyz)/2 − dz² is −0.01, with z along the axis of Vzz. These counts move charge from anions to cations, so they compare only between sites with like neighbours, and to about 0.03 electron. A positive imbalance makes Vzz more positive, but uneven p orbitals, which aren't counted, often outweigh it.", "The isomer shift is against a source in Pt, from the density at the nucleus by a straight line that is fitted to the measured shifts of 12 sites. It misses those by nearly a fifth of their range, so the shift isn't given as a value."]}, "run_times": {"this_property": ["r²SCAN single point with electric field gradients (12 atoms, 1,152 k-points, spin-polarised): 2.1 min on 16 vCPUs (Intel Xeon).", "r²SCAN single point with electric field gradients on a coarser k-mesh as a check (12 atoms, 486 k-points, spin-polarised): 57 s on 16 vCPUs (Intel Xeon).", "r²SCAN single point (12 atoms, 486 k-points, spin-polarised): 79 s on 16 vCPUs (Intel Xeon).", "Together these used 69 vCPU-minutes."]}}